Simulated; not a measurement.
{"formula": "CsCeMo2O8", "space_group": "P-3m1", "property": "refractive index and optical absorption", "method": {"name": "r²SCAN+U by independent particles, moved to HSE06's gap, without excitons, local fields, phonons or spin–orbit coupling", "program": "dft", "known_error": "We have no test on magnets, and in our tests on 54 other crystals with direct gaps over 1.2 eV, it missed the refractive index measured below the gap by 3% on average."}, "notes": ["Spin–orbit coupling, which is left out, splits a partly filled f shell, and may change the gap and this spectrum markedly.", "The onsets share the error of HSE06's gap. We have no test on such magnets, and in our tests on 44 magnetic insulators of 3d metals HSE06 missed the measured gap by 0.7 eV on average.", "The remaining notes are on the crystal's structure and ground state.", "In our tests on UO₂, CeO₂ and CeF₃, the gap in r²SCAN+U was about 1 to 3 eV too narrow (against the measured gaps in Chen and Kaltsoyannis, J. Phys. Chem. C 126, 11426, 2022; Lukens et al., Chemical Science, 2023; and Itoh et al., Journal of Luminescence, 2009).", "r²SCAN+U can choose the wrong magnetic order, or give one to a crystal that really has none."], "caution": "Some of these results are doubtful; see the notes after them.", "structure": {"cell": {"a": 6.131, "c": 8.32}, "sites": [["Cs", "1a", 0, 0, 0], ["Ce", "1b", 0, 0, 0.5], ["Mo", "2d", "1/3", "2/3", 0.2522], ["O", "2d", "1/3", "2/3", 0.0452], ["O", "6i", 0.1746, 0.8254, 0.3219]], "relaxed_in": "r²SCAN+U (U = 1 eV on Ce and 2.7 eV on Mo)", "starting_structure": "a calculated one from the Open Quantum Materials Database"}, "values": {"refractive_index_at_long_wavelengths": 1.72, "electronic_permittivity": 2.97, "refractive_index_at_589_nm": 1.75, "refractive_index_at_589_nm_by_polarisation": {"across c": 1.74, "along c": 1.78}, "birefringence_at_long_wavelengths": 0.037, "birefringence_at_589_nm": 0.039, "abbe_number": 35, "onset_of_direct_absorption_at_1_per_μm_eV": 6.25, "onset_above_band_gap_eV": 3.27, "onset_of_direct_absorption_at_10_per_μm_eV": 6.38, "direct_absorption_at_589_nm_per_μm": 0, "efficiency_of_an_ideal_solar_cell_0.5_μm_thick_by_direct_absorption_percent": 0.5}, "ground_state": {"method": "r²SCAN+U", "program": "dft", "energy_above_hull_meV_per_atom": 32, "magnetic_order": "ferromagnetic", "kind_of_order_is_decided_in_this_method": false}, "notes_on_the_results": {"notes": ["Every transition is moved up by 1.57 eV, which makes the least direct gap 2.99 eV, as in HSE06. That is also its band gap, to within 0.02 eV.", "The transition across r²SCAN+U's least direct gap, at Γ, is forbidden or nearly so: its Kane energy 2|p|²/m is under 0.01 eV. No transition at that point up to 3.0 eV higher has a mean Kane energy of 1 eV.", "Direct absorption that is under 1 per μm, but can still matter in a thick piece, begins at the least direct gap of 2.99 eV.", "Some polarisation reaches 1 per μm at 3.23 eV, but from 3.30 to 6.25 eV none does, and only at 6.25 eV do they all. By axis, it is first reached at 6.25 eV across c and 3.23 eV along c. In between, the strongest absorption falls back to 0.00 per μm, at 3.75 eV.", "Up to 10 eV, the mean ε₂, smoothed by 0.1 eV, has peaks of 5.6 at 6.7 eV and 5.0 at 9.3 eV.", "Sunlight (AM1.5G) offers 2.0 mA/cm² above the band gap of 2.98 eV, of which a film 500 nm thick on a mirror, with no reflection at its front, absorbs 0.2. With only the radiative loss of a perfect absorber with that gap, a film's efficiency would be 0.5%. That is as uncertain as the absorption near the edge.", "The shift exceeds the gap that it corrects, so the strength of the absorption near the edge is uncertain. Where that absorption is strong, the index is uncertain too, even at long wavelengths. In a magnet one shift for all transitions is crude, and those within an ion's own shell, which colour many such crystals, are missing. r²SCAN+U misplaces the f levels of Ce, so the transitions from or to them are unreliable.", "A weaker band lies below the main absorption, and the onset at 1 per μm may be either's.", "The remaining notes are on the crystal's structure and ground state.", "The crystal lies 32 meV per atom above another structure of this formula, one built by analogy with a form of CsNdMo₂O₈, in space group P2/c.", "The magnetic order is undecided, since the lowest states are too close to rank with confidence."]}, "run_times": {"this_property": ["HSE06 single point with band energies (12 atoms, 36 k-points, bands at 3 k-points, spin-polarised): 3.2 min on 16 vCPUs (Intel Xeon).", "r²SCAN+U single point with independent-particle optics, 2 runs (12 atoms, 144 k-points, spin-polarised): 74 s (1 k-point for the optics, 40 empty bands) and 25 min (73 empty bands, k·p interpolation between the k-points) on 4 vCPUs (Intel Xeon).", "Together these used 2.6 vCPU-hours."]}}